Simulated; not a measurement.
{"formula": "Np3Se5", "space_group": "Pnma", "property": "effective masses", "method": {"name": "r²SCAN without spin–orbit coupling or phonons, as the bare bands' conductivity masses, averaged over each edge's carriers at 300 K", "program": "The DFT code and BoltzTraP2 26.3.1", "known_error": "We have no test on magnets or on bands as narrow as its electrons', whose masses depend strongly on the functional, and whose real carriers often hop as small polarons."}, "notes": ["A carrier's mass is the harmonic mean over directions.", "The distance to the next band is the least at one k-point, among the states within 0.1 eV of the edge.", "A density-of-states mass is that of one band with both spins which would hold as many carriers.", "The moments are held in their order, which a real crystal may have lost at 300 K. Another order, even of nearly the same energy, can halve or double a heavy mass.", "Values are capped at 50 mₑ. A heavier mass is only rough, and the interpolation's noise can make it far too light.", "In reality an actinide's 5f bands are much changed by spin–orbit coupling and by correlation, which are left out, so the figures for any edge that is made of them are only a rough guide.", "The remaining notes are on the crystal's structure and ground state.", "A partly filled 5f shell has several states in r²SCAN, and a calculation can end in one that is up to 0.1 eV per atom above the lowest, with another gap and another ranking of the magnetic orders.", "The ground state's moments on neptunium are the spins alone, without the orbital moments that spin–orbit coupling brings. The real moments on neptunium, and their order, may be quite different, or they may vanish.", "r²SCAN puts the filled 5f levels of neptunium too high and the empty ones too low, so the real gap may be much wider than r²SCAN's.", "The ground state's band edges weren't searched for again with spin–orbit coupling, so its gap with that may be too wide. The ground state's two gaps alone don't show whether spin–orbit coupling has inverted the bands.", "With spin–orbit coupling a gap in r²SCAN is usually too narrow, unless the bands are inverted, so it needn't be nearer the real one than the gap without.", "r²SCAN can choose the wrong magnetic order, or give one to a crystal that really has none."], "caution": "Some of these results are doubtful; see the notes after them.", "structure": {"cell": {"a": 12.426, "b": 8.423, "c": 7.857}, "sites": [["Np", "4c", 0.0048, 0.25, 0.0617], ["Np", "8d", 0.1768, 0.4982, 0.5221], ["Se", "4c", 0.0009, 0.25, 0.4564], ["Se", "4c", 0.1868, 0.25, 0.8331], ["Se", "4c", 0.2874, 0.25, 0.3068], ["Se", "8d", 0.0971, 0.5388, 0.1671]], "relaxed_in": "r²SCAN", "starting_structure": "a measured one from the Crystallography Open Database"}, "values": {"electron_mass_mₑ": 13, "electron_masses_by_direction_mₑ": {"along b": 5.2, "along a": 42, "along c": "over 50"}, "electron_density_of_states_mass_mₑ": 8.6, "effective_density_of_conduction_states_at_300_K_per_cm3": 6.3e+20, "conduction_bottom_at": "Γ", "distance_to_the_next_conduction_band_of_its_spin_eV": 0.0, "distance_to_the_conduction_bottom_of_the_other_spin_eV": 0.77, "hole_mass_mₑ": 1.9, "hole_masses_by_direction_mₑ": {"along b": 0.75, "along c": 7.0, "along a": 8.8}, "hole_density_of_states_mass_mₑ": 2.0, "effective_density_of_valence_states_at_300_K_per_cm3": 6.9e+19, "valence_top_at": "Γ", "distance_to_the_next_valence_band_of_its_spin_eV": 0.0, "distance_to_the_valence_top_of_the_other_spin_eV": 0.52}, "ground_state": {"method": "r²SCAN", "program": "dft", "energy_above_hull_meV_per_atom": 0, "magnetic_order": "ferromagnetic"}, "notes_on_the_results": {"notes": ["Electrons, whose edge lies at Γ: 5.20 mₑ along b, 42.1 along a and 57 along c, with a harmonic mean of 12.9. Their density-of-states mass, that of one band with both spins which would hold as many carriers as all their valleys do, is 8.58 mₑ. At the edge's own wavevector, the next band of its spin lies 0.01 eV higher. Among the states within 0.1 eV of the edge, that vertical distance falls to zero. The other spin's edge lies about 0.77 eV higher.", "The gap of these bands, 0.39 eV, is well under HSE06's, 1.09, so their edges may be other states than the real ones, or have other shapes."]}, "run_times": {"this_property": ["r²SCAN single point with band energies, 10 runs (32 atoms, 64 k-points, spin-polarised): from 7.5 min (bands at 20 k-points) to 34 min (bands at 160 k-points) on 16 vCPUs, summing to 3.5 h.", "BoltzTraP2, band interpolation and Boltzmann transport (32 atoms, 28 bands, 351 irreducible k-points): 19 s on 4 vCPUs (AMD EPYC).", "Together these used 56 vCPU-hours."]}}